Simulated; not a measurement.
{"formula": "CaNiSi", "space_group": "C2/m", "property": "optical response and colour of a metal", "method": {"name": "r²SCAN", "program": "dft", "known_error": "In our tests on 21 metals, its reflectance near 633 nm missed the measured one by 4 percentage points in the median, but by 19 to 28 in copper, TiN and AuAl₂, and in an earlier test by 38 in VN."}, "notes": ["The spectrum is that of independent particles, without local fields or spin–orbit coupling. The free electrons' damping isn't calculated, but taken as 0.1 eV. The transitions between bands are smeared by 0.1 eV, and their lifetimes, which would smooth peaks and dips, are left out.", "A reflectance is a flat surface's at normal incidence, and the colour is that of its mirror reflection in daylight. They and ε are means over polarisations. The film is free-standing and has that mean ε, and the sunlight is AM1.5G. The sphere is far smaller than the wavelength, and a value for a range is a mean over photon energy.", "The lowest plasmon is taken as the first energy at which ε₁ rises through zero with an ε₂ under 2, or under 5 if that zero is sharp. The strongest peak of energy loss can lie far higher. Over 8 eV ε₁ often grazes zero, so the plasmon can be many eV wide, and another zero could have counted. Its energy hasn't been tested against measurement."], "values": {"unscreened_plasma_energy_of_free_electrons_eV": 3.61, "least_unscreened_plasma_energy_over_polarisations_eV": 1.92, "polarisation_of_plasmon_and_onset": "in the direction in which the crystal conducts best", "lowest_plasmon_eV": 13.72, "interband_onset_eV": null, "reflectance_percent": {"450 nm": 41, "550 nm": 48, "633 nm": 52, "650 nm": 53}, "permittivity_at_633_nm": {"ε1": -2.8, "ε2": 13}, "interband_ε2": {"0.5 eV": 27, "0.75 eV": 29, "1 eV": 24, "1.25 eV": 20, "1.5 eV": 18, "2 eV": 13, "3 eV": 7.5, "5 eV": 5.9}, "plasmonic_quality_−ε1/ε2_at_633_nm": 0.21, "colour_CIELAB": {"L*": 75, "a*": 2, "b*": 8, "C*": 8}, "sunlight_absorbed_by_an_opaque_piece_percent": 48, "daylight_through_a_10_nm_film_percent": 39, "width_of_hyperbolic_range_eV": 0.0, "absorption_of_a_small_sphere_in_water_um2_per_um3": {"400 to 700 nm": 25, "700 to 1350 nm": 6.7}, "mean_interband_ε2_from_800_to_2500_nm": 24}, "structure": {"cell": {"a": 10.485, "b": 4.034, "c": 7.003, "beta": 130.37}, "sites": [["Ca", "4i", 0.0598, 0, 0.3268], ["Ni", "4i", 0.2668, 0, 0.1355], ["Si", "4i", 0.3425, 0, 0.8967]], "relaxed_in": "r²SCAN", "starting_structure": "a calculated one from the Alexandria database"}, "ground_state": {"method": "r²SCAN", "program": "dft", "energy_above_hull_meV_per_atom": 56, "magnetic_order": "none"}, "notes_on_the_results": {"notes": ["The free electrons' plasma energy is 3.61 eV (4.3 at 13° from a, 4.1 along b and 1.9 at 27° from c). The plasmon is given for light polarised in the direction in which the crystal conducts best. That polarisation's ε₁ first rises through zero at 2.31 eV, but with an ε₂ of 9.9 that is too damped to count as a plasmon. The lowest zero that is sharp, or has little loss, is the plasmon at 13.72 eV.", "Up to 8 eV, the mean ε₂ of the transitions between bands has a local peak of 31 at 0.7 eV. For light polarised in the direction in which the crystal conducts best, the ε₂ of the transitions between bands is already over 1 at 0.3 eV, the lowest energy that is looked at, so no onset is given. A clear window, in which it stays under 1 just above the plasmon, is looked for only where the plasmon lies under 5 eV.", "At 633 nm, by axis, ε is −8.4 + 16i along b, −2.9 + 10i at 28° from a and 2.9 + 13i at 12° from c. Depending on the polarisation, the reflectance runs from 44 to 63%, a contrast of 19 points.", "The absorption of a small sphere of it in water has no strong, clear peak between 0.5 and 5 eV, but rises to 64 μm² per μm³ by 5 eV. The sphere's plasmon needs ε₁ near −3.5 and a small ε₂.", "From 0.33 eV to 4.13 eV, ε₁ is negative for one polarisation and positive for another, and that is the widest of several such stretches. But to count as hyperbolic it has to be larger in size than ε₂ in both, and no such range is 0.05 eV wide. Within that stretch it comes nearest at 0.48 eV, where ε is −53 + 49i at 17° from a and 19 + 23i at 24° from c.", "The remaining notes are on the crystal's structure and ground state.", "The crystal lies 56 meV per atom above another structure of this formula, one built by analogy with a form of CaPdSi, in space group P2_1/c."]}, "run_times": {"this_property": ["r²SCAN single point with independent-particle optics (6 atoms, 576 k-points, 87 bands, k·p interpolation between the k-points): 2.0 min on 4 vCPUs (Intel Xeon)."]}}